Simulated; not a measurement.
{"film": "Mo", "face": "Mo(111)", "precursor": "Mo(CO)6", "co_reactants": ["O3"], "about": "A calculated cycle of thermal atomic layer deposition (ALD), in growth on one face of the film itself, so it says nothing of nucleation on another material. Its values are calculated, and use a measurement only where they say so. The precursor and the process may never have been tried, and volatility wasn't calculated. * marks an adsorbed species, (g) a gas and (s) a solid. Formulas show which atoms are joined, and no multiple bonds.", "caveat": "In rev-vdW-DF2's tests of this slab with Cl, CO and an adatom, a finer k-mesh than the energies' moved an energy of adsorption by up to 0.03 eV (1.5%), a wider cell (where the site was the same) by 0.010 eV (0.6%), and more held layers by 0.06 eV (3.7%), where the percentages are of those energies' mean size.", "series": ["Thermal ALD on Mo(111) with O3, in which the metal's precursor changes", "Thermal ALD on Mo(111) from Mo(CO)6, in which the co-reactant changes", "Thermal ALD from Mo(CO)6 and O3, in which the film or its face changes"], "conditions": "Mo(CO)6 at 10 Pa for 2 s, then O3 at 100 Pa for 10 s, each followed by 5 s in vacuum.", "method": {"slab": "The slab was cut from the crystal at rev-vdW-DF2's lattice (a = 3.149 Å), and is 9.7 Å thick, with its lowest 50% of atoms held. In rev-vdW-DF2 its surface energy is 8% above that of the lowest face that was tried, (110).", "dft": "Plane-wave PAW DFT in our DFT code. Each adsorbed fragment and each step was calculated alone on a slab about 11 to 14 Å wide. Learned potentials proposed poses and paths, and rev-vdW-DF2 gave the structures and the adsorbates' harmonic vibrations. r²SCAN+rVV10, optB88-vdW and RPBE are single points on those. optB88-vdW is close kin to rev-vdW-DF2, so their agreement shows little. RPBE has no dispersion, and can leave a molecule unbound on those structures, which acts as a false barrier to its landing, so its kinetics means little for bulky precursors.", "network": "The steps were listed by rule: the loss of each ligand, the scissions of small fragments, chosen transfers of H and of ligands, and the ways to volatile products. A step outside that list may be faster. A metal complex or silane that any of our cycles doses is taken only in the pose in which it lands, even where a step makes it on the face. Some have a form that is lower by 0.2 to about 2 eV, so such a step can be far too slow. No step here joins C* to C2*, which can matter. ", "rates": "Harmonic transition-state theory, on the adsorbates' own modes less a saddle's lowest, with those under 50 cm⁻¹ raised to that, and ideal gases with their full entropy. There's no tunnelling, and equivalent paths count once. Diffusion and a molecule's landing in its adsorbed state are assumed to have no barrier. An atom joins or leaves a solid, with no barrier, as a bare adatom. On a flat face a lone one usually lies well above the solid, so the last ligand may leave more easily at a real step or island. A metal atom can also do so with one of the face's O, as at a kink, and in a further run with one halogen. Either can give etching, which may or may not be real. Where DFT's layers of a compound film's own elements, or of Al or Zn, gather into islands, atoms also pass straight between those and the solids, which can speed etching as well as growth, though a step's values are a lone adatom's. Other atoms first have to leave theirs.", "simulation": "Our own mean-field rate equations, with 15 sites a nm² and nothing fitted to measurements, ran from the clean face for up to 100 cycles. Residues can go on building up for thousands, so even a growth that isn't marked as still changing may later fall, or stop. By-products never return, one with a metal, Si or B but no C or H leaves no faster than its vapour pressure in that functional allows (where it isn't also a reactant, and the calculated solids and 100 Pa of O2 can make it up; RPBE's is often many powers of ten above the others', and can give false etching), and the face keeps its structure. In a cycle, residues stay on top and block the face, and a solid that their chemical potentials favour is only noted. The precursor was also run by itself, on the steps that all its cycles on this face share, and once more with its metal's carbides, nitrides, oxides and phosphides free to grow and one atomic layer of the film within reach. Any carbon of its own can also become graphite, with no barrier, in a third such run, and in no other. In those three its own O, and its N except on a nitride, are crowded as its other fragments are. No other solid has a surface of its own, so the model can miss the growth of an oxide that ends a real window. The cycles ended sooner only where they repeated exactly, or were very slow to integrate. Any others are marked as still changing if their deposit varied by over 5% plus 0.005 atoms a nm² in the last 30, unless they swing. A swing's mean can depend on the time steps. Bare foreign adatoms that are under 1e-20 a site name no solid, unless the face also holds islands of them, or bare carbon chains.", "crowding": "A fragment's binding weakens as in DFT's layers of it, or of one with the same two or more atoms other than H, and steeply beyond the densest, which a small cell can make too sharp for a large ligand. Any other, and NH3, is raised by the layer's spreading pressure times its van der Waals footprint, and if it's volatile by at most its binding. Any attraction in DFT's layers is left out, unless single atoms gather into islands. A gas with a calculated vapour pressure counts as volatile above 1e-4 Pa, a sharp switch that can itself start or stop the growth. Only this cycle's own layers lend their curves, so another cycle on this face may crowd the same fragment differently. A molecule that may lie on top of the layer takes almost no room, so one that evaporates slowly can pile up past a layer. A metal complex's saddle is raised as its reactants are, and any other by the mean of its two sides. There are no hydrogen bonds between unlike species, so NH3 and H2O are hindered too much. In 5678 of our rev-vdW-DF2 calculations of a fragment or a saddle in a layer of another, made after this rule was chosen, the mean rise was 0.52 eV, and 0.80 eV by this rule, whose mean error was 0.50 eV (77% of the rises' mean size). 40% of those layers were of O, CO, Cl or F, and 75% on pure metals. A full layer can jam, since a step's products need their whole size in it, which can give a false lack of growth. Growth can be very sensitive to those sizes: making one residue 7% smaller cut one cycle's a hundredfold, and giving fragments that differ only in H their own sizes, in place of one, moved some onsets by over 200 K, in several functionals alike. The model also assumes that H crowds only H, that bare metal atoms crowd only each other, that a co-reactant's own O, N, halogen, Si, B, Al or Zn species crowd only each other (but for O beside a halide or oxide precursor), and that all the rest crowd each other. In DFT's layers those groups do crowd each other. The assumption stands in for a real layer's defects and for reactions on top of it, so the groups' amounts can add up to more than a real face holds. One further run has a single group. Here an adsorbed metal atom with two or more O and nothing else is crowded as those O are, since by its footprint it would take the place of a layer of O. DFT's few cells of such oxides among O crowd them less than that, so their escape may be underestimated."}, "checks_against_measurements": ["This model missed our pass mark against published processes (70% of each outcome right, and temperatures within 50 K, better than guessing their median and 75% in order). So did an earlier version, whose cases guided its changes. It ran at its own doses, on flat faces, and is fitted to no case, but wasn't built blind to any. Growth counted, self-limited or not, at any temperature that the paper tried, unless one foreign solid stayed favoured. The figures are rev-vdW-DF2's. Its new cases are too few for a pass. Of 6 processes that grew the metal, it grew it in 3, but all of those are just old cases with one more dose. In 6 that grew an oxide or a nitride, it grew no metal, but nothing else either. For 7 precursors, its temperatures of decomposition were a mean 219 K from the published ones (42% of the absolute temperature; +162 K with its sign), or 120 K (23%; +40 K) if their carbon can become graphite, against 85 K for guessing their median. Many of the published ones are only upper bounds, and one is disputed. On the old cases, which are no test of the changes, it grew the metal in 19 of the 24 that did (RPBE in 4, and rev-vdW-DF2 in 2 if every adsorbate crowds every other), and wrongly in 3 of the 11 that didn't. It was off by 78 K (16%; +58 K) in 18 lowest reported temperatures of growth, against 47 K for guessing, and by 267 K (50%; +255 K) in 8 of decomposition, or 126 K (24%; +37 K) with graphite, against 86 K. Temperatures outside 50 to 650 °C count as those ends, and without graphite 9 of the 15 precursors didn't decompose below 650 °C. Most of the processes that grew the metal burn the ligands of Ru, Rh or Ir, and none confirms the model's growth from a chloride, or of a silicide or an aluminide.", "The model also missed our pass mark on published processes for Co, Cu, Ni, Pt, W and four nitrides, with no silicide or aluminide among them. They were listed beforehand, but the model was then changed after runs on closely related cycles, and a few weren't calculated. In rev-vdW-DF2 it grew the metal in 13 of 15 that did (7 if every adsorbate crowds every other, and 4 in RPBE), though two of those were only a Cu precursor's own decomposition. The count stayed at 13 until more of nitrogen's steps were added, which made it 14, but that came after these results had been seen, so the gain is no test. It grew the metal in just 2 of 12 more that had been set aside as poorer tests. It grew a conducting nitride in 2 of 10 that did, and only from 450 °C. Of 28 that gave an oxide, another nitride or nothing, it wrongly grew the conductor in 11 (4 with that crowding), and nothing in 14. With O₂ or O₃ as the only co-reactant, all 12 processes of Co, Cu, Ni and W really gave oxides, but it gave the metal in 7. It was off by a mean 122 K (23% of the absolute temperature; +89 K with its sign) in 11 lowest reported temperatures of growth, most of all on the nitrides, against 79 K for guessing their median. In 11 temperatures of decomposition, many only bounds and none on Cu or Ni, it was off by 264 K (51%; +264 K), or 135 K (26%; +84 K) with graphite, against 66 K. Those figures count as 650 °C the 2 that didn't grow below that, and the 7 that didn't decompose (1 with graphite).", "Against the tabulated enthalpies of 26 whole reactions of 12 precursors (halides, carbonyls and RuO₄), for each molecule of precursor, the mean absolute error was 1.57 eV (47% of the mean size) in rev-vdW-DF2, 1.59 (47%) in r²SCAN+rVV10, 1.94 (57%) in optB88-vdW and 1.76 (52%) in RPBE. Every one was too far uphill in every method, so the methods' spread doesn't show this error. VASP repeated three of them in all but RPBE, and was a further 0.05 to 0.36 eV uphill (2% to 13% of the error). In rev-vdW-DF2, 93 differences between them of over 0.3 eV (5.1 on average) were 15% off, and 95% had the right sign. So rev-vdW-DF2 missed our pass mark (0.5 eV and 15%). For 3 that burn two precursors' ligands, the mean absolute error was 5.53 eV (8.9% of the mean size) in rev-vdW-DF2, 4.46 (7.1%) in r²SCAN+rVV10, 5.67 (9.1%) in optB88-vdW and 4.88 (7.8%) in RPBE. So rev-vdW-DF2 missed our pass mark (the same).", "Against 15 barriers of small molecules on Ru, Rh, Ir and NiAl, derived from measurements (three are those of functionals that match molecular beams, one of them RPBE), the mean absolute error was 0.41 eV (46% of the mean size) in rev-vdW-DF2, 0.50 (55%) in r²SCAN+rVV10, 0.35 (39%) in optB88-vdW and 0.16 (18%) in RPBE. On average rev-vdW-DF2 put the 7 from the gas 0.56 eV (77%) too low, the 5 splittings on the surface 0.29 eV (31%) too low and the 3 recombinations 0.28 eV (22%) too high. In rev-vdW-DF2, 29 differences between them of over 0.2 eV (0.87 on average) were 58% off, and 86% had the right sign. So rev-vdW-DF2 missed our pass mark (0.2 eV and 25%, with differences under 50% off and 85% right in sign). RPBE met it. Trends between faces are barely tested. No measured case had a halogen, a precursor or a large ligand, or was on Mo or a silicide.", "Against 9 binding energies of H, O and small molecules on Ru, Rh and Ir, derived from measurements, the mean absolute error was 0.33 eV (29% of the mean size) in rev-vdW-DF2, 0.49 (43%) in r²SCAN+rVV10, 0.33 (29%) in optB88-vdW and 0.29 (25%) in RPBE. In rev-vdW-DF2, all of them were too strong. RPBE's error is mostly that of NH₃ and two alkanes, which it binds too weakly or not at all. In rev-vdW-DF2, 7 differences between them of over 0.2 eV (0.61 on average) were 25% off, and 100% had the right sign. So rev-vdW-DF2 missed our pass mark (0.2 eV and 25%, with differences under 50% off and 85% right in sign). Trends between faces are barely tested. No measured case had a halogen, a precursor or a large ligand, or was on Mo or a compound."], "this_network": {"fragments": 18, "steps": {"with a saddle": 15, "dropped, since a fragment of theirs falls apart by itself": 2}, "layers": 4}, "how_steps_are_given": "Each functional's list is the reaction energy and the barrier (electronic, in eV), and log10 of the rate constant per second at 200, 300 and 400 °C. All are for the bare face, and count from reactants that lie apart, so crowding changes them. A rate is the constant times each reactant's coverage, and a landing's is for one site at its dose's pressure. The bonds and the prefactor are rev-vdW-DF2's, and the prefactor goes with the electronic barrier at 300 °C. The lists of fastest steps rank only scissions, chosen transfers and desorption, and not additions or most other reverse steps, which may be faster.", "cycle": {"simulation": "rev-vdW-DF2's at 100 °C", "outcome": "self-limited growth, with solid MoO2 favoured", "its last cycle's balance for each Mo atom, to two figures, without traces but with side reactions, which an endless supply of gas can make huge": "Mo(CO)6(g) + 6.2e+06 O3(g) → Mo(s) + 4.5 CO2(g) + 1.5 CO(g) + 9.3e+06 O2(g)", "doubt": "For its gases to leave at 100 °C, the model's crowding has to weaken their binding: O2's by at least 6.1 eV. On a real face they may stay, or react in another way.", "route": "One closed route along that cycle's net flows, for one unit of Mo. Others run beside it, so its net reaction needn't be the balance.", "net": {"reaction": "Mo(CO)6(g) + 2 O3(g) → Mo(s) + 6 CO2(g)", "electronic energy, and free energy at 200, 300 and 400 °C with each gas at 1 bar, in eV": {"rev-vdW-DF2": [-16.71, -18.09, -18.4, -18.71], "r²SCAN+rVV10": [-17.73, -19.11, -19.42, -19.73], "optB88-vdW": [-16.53, -17.91, -18.23, -18.53], "RPBE": [-16.78, -18.15, -18.47, -18.77]}, "agreement": "The functionals agree on the sign at 300 °C, where they differ by up to 1.19 eV, or 6% of its mean size.", "by_other_methods": {"about": "Enthalpy at 298 K, partly from measurement. The gases and the solid's free atoms are in each method, in Gaussians, with rev-vdW-DF2's vibrations. The atoms condense by their elements' measured enthalpies of sublimation (CRC Handbook, 2000), and a compound forms from its elements in rev-vdW-DF2. It has no spin–orbit coupling, whose lowering of a heavy atom would put deposition further downhill. No rate or simulation uses it. Against the tabulated enthalpies of 12 reductions of gaseous halides and oxides by H₂, the mean absolute error was 0.46 eV (20% of the mean size) in ωB97M-V, 0.55 (23%) in ωB97M(2) and 0.35 (15%) in CCSD(T). So ωB97M-V missed our pass mark (0.5 eV and 15%). On the 26 reactions by which the slabs' methods were checked, the mean absolute error was 0.72 eV (21% of the mean size) in ωB97M-V, 0.85 (25%) in ωB97M(2) and 0.32 (9.4%) in CCSD(T). On the 3 that burn ligands, the mean absolute error was 1.68 eV (2.7% of the mean size) in ωB97M-V, 1.68 (2.7%) in ωB97M(2) and 0.32 (2.1%) in CCSD(T) (on the 1 that gave a value). No scored case had Rh or Ir.", "enthalpy_at_25_°C_eV": {"CCSD(T)": -17.82, "ωB97M-V": -18.95, "ωB97M(2)": -18.1}}}, "doses": [{"dose": "Mo(CO)6", "sum": "Mo(CO)6(g) + 6 O* → Mo(s) + 6 CO2(g)", "steps": [{"step": "Mo(CO)6(g) → Mo(CO)6*", "rev-vdW-DF2": [-4.41, 0.0, 3.7, 3.7, 3.6], "r²SCAN+rVV10": [-5.01, 0.0, 3.7, 3.7, 3.6], "optB88-vdW": [-4.12, 0.0, 3.7, 3.7, 3.6], "RPBE": [-1.82, 0.0, 3.7, 3.7, 3.6]}, {"step": "Mo(CO)6* → Mo(CO)5* + CO*", "rev-vdW-DF2": [-1.07, 0.09, 11.8, 11.9, 12.0], "r²SCAN+rVV10": [-1.22, 0.09, 11.7, 11.9, 12.0], "optB88-vdW": [-0.95, 0.06, 12.0, 12.2, 12.2], "RPBE": [-0.67, 0.01, 12.6, 12.6, 12.7], "bonds_at_the_saddle": "Mo–C 2.49 Å", "log10_prefactor": 12.7}, {"step": "Mo(CO)5* → Mo(CO)4* + CO*", "rev-vdW-DF2": [-0.93, 0.13, 11.1, 11.4, 11.6], "r²SCAN+rVV10": [-1.0, 0.17, 10.6, 11.0, 11.3], "optB88-vdW": [-0.92, 0.07, 11.7, 11.9, 12.0], "RPBE": [-1.14, 0.0, 13.0, 13.1, 13.1], "bonds_at_the_saddle": "Mo–C 2.75 Å", "log10_prefactor": 12.5}, {"step": "Mo(CO)4* → Mo(CO)3* + CO*", "rev-vdW-DF2": [-0.21, 0.06, 12.3, 12.4, 12.5], "r²SCAN+rVV10": [-0.11, 0.07, 12.2, 12.4, 12.5], "optB88-vdW": [-0.22, 0.05, 12.4, 12.5, 12.6], "RPBE": [-0.68, 0.01, 12.9, 12.9, 12.9], "bonds_at_the_saddle": "Mo–C 2.78 Å", "log10_prefactor": 13.0}, {"step": "Mo(CO)3* → Mo(CO)2* + CO*", "rev-vdW-DF2": [-0.11, 0.19, 9.7, 9.8, 10.0], "r²SCAN+rVV10": [-0.17, 0.01, 11.6, 11.5, 11.4], "optB88-vdW": [0.08, 0.32, 8.3, 8.7, 9.0], "RPBE": [0.66, 0.96, 1.4, 3.0, 4.2], "bonds_at_the_saddle": "Mo–C 2.60 Å", "log10_prefactor": 11.5}, {"step": "Mo(CO)2* → Mo(CO)* + CO*", "rev-vdW-DF2": [0.11, 0.39, 9.4, 10.2, 10.7], "r²SCAN+rVV10": [0.08, 0.34, 9.9, 10.6, 11.0], "optB88-vdW": [0.12, 0.36, 9.8, 10.4, 10.9], "RPBE": [0.05, 0.28, 10.5, 11.1, 11.5], "bonds_at_the_saddle": "Mo–C 3.41 Å", "log10_prefactor": 13.6}, {"step": "Mo(CO)* → Mo* + CO*", "rev-vdW-DF2": [-0.26, 0.13, 11.1, 11.3, 11.5], "r²SCAN+rVV10": [-0.15, 0.2, 10.3, 10.7, 11.0], "optB88-vdW": [-0.23, 0.13, 11.1, 11.3, 11.5], "RPBE": [-0.24, 0.17, 10.7, 11.0, 11.2], "bonds_at_the_saddle": "Mo–C 2.43 Å", "log10_prefactor": 12.5}, {"step": "CO* + O* → CO2*", "times": "6", "rev-vdW-DF2": [0.59, 1.16, 0.4, 2.6, 4.1], "r²SCAN+rVV10": [0.58, 1.12, 0.9, 2.9, 4.4], "optB88-vdW": [0.52, 1.18, 0.2, 2.4, 4.0], "RPBE": [0.25, 1.17, 0.3, 2.5, 4.0], "bonds_at_the_saddle": "O–C 1.57 Å", "log10_prefactor": 12.8}, {"step": "CO2* → CO2(g)", "times": "6", "rev-vdW-DF2": [2.0, 2.0, -4.9, -1.3, 1.3], "r²SCAN+rVV10": [2.23, 2.23, -7.4, -3.3, -0.4], "optB88-vdW": [2.03, 2.03, -5.2, -1.5, 1.1], "RPBE": [1.29, 1.29, 2.6, 5.0, 6.6], "log10_prefactor": 16.4}, {"step": "Mo* → Mo(s)", "reaction_energy_eV": {"rev-vdW-DF2": -0.21, "r²SCAN+rVV10": -0.24, "optB88-vdW": -0.19, "RPBE": -0.17}}]}, {"dose": "O3", "sum": "2 O3(g) → 6 O*", "steps": [{"step": "O3(g) → 3 O*", "times": "2", "note": "No minimum was found for O3*, whose pieces stand for it.", "rev-vdW-DF2": [-12.58, 0.0, 5.1, 5.0, 5.0], "r²SCAN+rVV10": [-13.39, 0.0, 5.1, 5.0, 5.0], "optB88-vdW": [-12.69, 0.0, 5.1, 5.0, 5.0], "RPBE": [-11.01, 0.0, 5.1, 5.0, 5.0]}]}]}, "competing_reactions": {"fastest_steps_of_each_reactant_and_ligand": {"Mo(CO)6*": [{"step": "Mo(CO)6* → Mo(CO)5* + CO*", "values": "as above"}, {"step": "Mo(CO)6* + O* → Mo(CO)5* + CO2*", "rev-vdW-DF2": [-0.49, 1.35, -0.6, 1.9, 3.7], "r²SCAN+rVV10": [-0.64, 1.34, -0.5, 2.0, 3.8], "optB88-vdW": [-0.43, 1.34, -0.5, 2.0, 3.8], "RPBE": [-0.42, 1.26, 0.3, 2.7, 4.3], "bonds_at_the_saddle": "Mo–C 3.15 Å, C–O 1.60 Å", "log10_prefactor": 13.8}, {"step": "Mo(CO)6* → Mo(CO)6(g)", "rev-vdW-DF2": [4.41, 4.41, -27.4, -19.1, -13.3], "r²SCAN+rVV10": [5.01, 5.01, -33.8, -24.4, -17.8], "optB88-vdW": [4.12, 4.12, -24.3, -16.6, -11.2], "RPBE": [1.82, 1.82, 0.2, 3.7, 6.1], "log10_prefactor": 19.7}], "CO*": [{"step": "CO* → C* + O*", "rev-vdW-DF2": [-0.9, 0.64, 6.4, 7.5, 8.3], "r²SCAN+rVV10": [-0.99, 0.66, 6.3, 7.4, 8.2], "optB88-vdW": [-0.9, 0.64, 6.4, 7.5, 8.3], "RPBE": [-0.62, 0.81, 4.6, 6.0, 7.0], "bonds_at_the_saddle": "C–O 1.76 Å", "log10_prefactor": 13.2}, {"step": "CO* → CO(g)", "rev-vdW-DF2": [2.03, 2.03, -5.0, -1.3, 1.3], "r²SCAN+rVV10": [2.18, 2.18, -6.6, -2.6, 0.1], "optB88-vdW": [1.92, 1.92, -3.8, -0.3, 2.1], "RPBE": [1.42, 1.42, 1.5, 4.0, 5.8], "log10_prefactor": 16.6}]}, "the_precursor_alone": {"about": "One dose and purge of the precursor on the clean face at 400 °C, in rev-vdW-DF2's simulation.", "gases_given_off_less_taken_up_per_nm2": {"CO(g)": 3200, "Mo(CO)6(g)": -540, "CO2(g)": 0.78}, "left_on_each_nm2": {"O*": 4.8, "C2*": 2.8, "Mo*": 0.97}, "one_of_its_routes": "Mo(CO)6(g) → Mo(s) + 6 CO(g)", "steps": [{"step": "Mo(CO)6(g) → Mo(CO)6*", "values": "as above"}, {"step": "Mo(CO)6* → Mo(CO)5* + CO*", "values": "as above"}, {"step": "Mo(CO)5* → Mo(CO)4* + CO*", "values": "as above"}, {"step": "Mo(CO)4* → Mo(CO)3* + CO*", "values": "as above"}, {"step": "Mo(CO)3* → Mo(CO)2* + CO*", "values": "as above"}, {"step": "Mo(CO)2* → Mo(CO)* + CO*", "values": "as above"}, {"step": "Mo(CO)* → Mo* + CO*", "values": "as above"}, {"step": "CO* → CO(g)", "times": "6", "values": "as above"}, {"step": "Mo* → Mo(s)", "values": "as above"}]}, "by_thermodynamics": {"about": "Each reactant's most favourable overall reaction by itself or with the film, whatever its rate, among the calculated solids and this network's gases, by rev-vdW-DF2's free energy at 300 °C.", "Mo(CO)6": {"reaction": "14 Mo(s) + Mo(CO)6(g) → 6 Mo2C(s) + 3 MoO2(s)", "electronic energy, and free energy at 200, 300 and 400 °C with each gas at 1 bar, in eV": {"rev-vdW-DF2": [-12.88, -11.18, -10.78, -10.4], "r²SCAN+rVV10": [-13.41, -11.72, -11.31, -10.93], "optB88-vdW": [-13.02, -11.33, -10.93, -10.54], "RPBE": [-7.84, -6.15, -5.75, -5.36]}, "agreement": "The functionals agree on the sign at 300 °C, where they differ by up to 5.56 eV, or 57% of its mean size."}, "O3": {"reaction": "3/2 Mo(s) + O3(g) → 3/2 MoO2(s)", "electronic energy, and free energy at 200, 300 and 400 °C with each gas at 1 bar, in eV": {"rev-vdW-DF2": [-10.72, -9.65, -9.43, -9.23], "r²SCAN+rVV10": [-11.53, -10.45, -10.24, -10.03], "optB88-vdW": [-11.21, -10.13, -9.92, -9.71], "RPBE": [-9.26, -8.18, -7.97, -7.76]}, "agreement": "The functionals agree on the sign at 300 °C, where they differ by up to 2.27 eV, or 24% of its mean size."}}, "decomposition_in_the_gas": {"method": "Single points in Gaussian bases in our DFT code, on PBE0-D3(BJ) structures, for the single steps that a search with the learned potential OrbMol-v2 found likeliest. Saddles have transition-state theory's rates, and bonds that break without one a ceiling, from rejoining at every collision. The rates are for 10 Pa of the vapour in 100 Pa of N2, and are forward ones alone, so less is lost where the products rejoin. Surfaces, chains and routes of several steps aren't counted, and can be far faster. Against 5 measured rates of silanes' and aluminium alkyls' eliminations at high pressure, the rates were off by a mean factor of 18.1 in ωB97M-V, 19.8 in PBE0-D3(BJ) and 86.0 in r²SCAN-D4. As free-energy barriers, in ωB97M-V, 8 differences between them of over 0.2 eV (0.68 on average) were 29% off, and 100% had the right sign. So ωB97M-V missed our pass mark (tenfold, with differences under 50% off and 85% right in sign). No transition metal's rate was checked, nor the slowing at low pressure. These rates aren't in the simulation.", "Mo(CO)6": {"fastest_at_400_°C": "Mo(CO)6 → Mo(CO)5 + CO", "log10 of a ceiling on the calculated channels' forward rate per second at 200, 300 and 400 °C": {"ωB97M-V": [1.6, 4.4, 5.6], "PBE0-D3(BJ)": [0.0, 3.2, 5.1], "r²SCAN-D4": [0.0, 3.2, 5.1], "ωB97M(2)": [0.3, 3.5, 5.2], "CCSD(T)": [1.2, 4.1, 5.5]}}, "O3": {"fastest_at_400_°C": "O3 → O2 + O", "log10 of a ceiling on the calculated channels' forward rate per second at 200, 300 and 400 °C": {"ωB97M-V": [0.5, 1.8, 2.7], "PBE0-D3(BJ)": [0.5, 1.8, 2.7], "r²SCAN-D4": [-1.4, 0.2, 1.4], "ωB97M(2)": [0.3, 1.6, 2.5], "CCSD(T)": [-1.6, 0.1, 1.3]}}}}, "simulated_growth": {"about": "Simulated every 25 °C. Growth is the metal's atoms a nm² in the last cycle, and counts from 0.15. It's unlimited, as in chemical vapour deposition, if it's over 30 or if a dose of the precursor by itself still deposits over a quarter as much after 200 to 1,900 s of it, on the shared steps, which lack any traps or routes that this cycle's add. That deposit may then still be changing, by tenfold or more. What one reactant deposits otherwise is named at about that share, and etching is a net loss of the metal. Such rates assume an endless supply of gas. Self-limited growth needn't be saturated, since the cycle may clear the residues that stop a reactant by itself. A window is where growth is self-limited, the metal's share of the deposit is within 9 at.% of the film's, the precursor doesn't go on depositing with its residues, and no foreign solid is named. One is named only if it's favoured at the end of every dose (in unlimited growth, of the precursor's), among the elements and the incomplete set of compounds, nearly all binary, that were calculated. The face also has to hold over one atom a nm² of each of its foreign elements, even if only in whole ligands, so a solid may be favoured within a window too. Of several, the one that gains most for each of its atoms is named, though another may be more stable. Wherever growth passed those tests as self-limited, up to five cycles were also run with the precursor's dose 100 times as long, and likewise with that of any co-reactant with Al or Zn. The precursor's part of a deposit is its metal, and that co-reactant's is all the rest. Unless that part was then under 4.5 atoms a nm², or under 7.5 times the usual growth, whole runs followed with the dose 10 and 100 times as long, and one that swings gives its mean. A rise from one length to the next is steep if each usual dose's length adds over 0.15 atoms a nm², and over a quarter of the usual growth. Growth doesn't count as self-limited where that part passes 45 atoms a nm² (80 for the precursor on a metal, with a co-reactant of Si or B, or with one of Al or Zn where the precursor alone deposits under 0.15) with or after a steep rise, even if it then levels off. Where the hundredfold dose gave under 45, but over 13.5 and over 22.5 times the usual growth, a dose 1,000 times as long was run too, which counts only if its own rise is steep. All those runs start from the clean face, which a longer dose can poison sooner, so a rise can be missed. The amounts are given up to 400 °C, and not for the further runs. All four functionals put every checked deposition from a halide, a carbonyl or RuO4 too far uphill, by about half of its enthalpy's mean size, so a lack of growth, or etching, may be false even where they agree.", "doubt": "With O2 or O3 alone, all 12 checked published processes of Co, Cu, Ni and W gave oxides, which can't grow in these cycles, so the growth of metallic Mo is probably false. At 175 to 200 °C in RPBE the deposit rises in step with the precursor's dose, though the precursor alone deposits almost nothing. That run has only the shared steps, and may crowd the precursor's own O, N or Si differently, so either result may be false. The precursor's carbon has no sink in the model's main runs, so any that stays shuts the face, and limits the growth by assumption. A lack of deposition by the precursor alone, or a window's upper end, is therefore no sign that it's stable. In the other limit, if its carbon can also become graphite with no barrier, which may be too easy, the precursor alone first goes on depositing at 100 °C in rev-vdW-DF2. Only bare C atoms and chains become graphite, so any other fragments can jam the face, and delay that by over 100 K. In r²SCAN+rVV10 the equations couldn't be integrated at some temperatures up to 400 °C, which count as giving no growth. MoO3 leaves as fast as its vapour pressure in the model allows at 625 to 650 °C in rev-vdW-DF2; 300 to 375 °C in RPBE. That rate is an upper bound, and the pressure can be several powers of ten off, so any etching, onset or end of growth there is unsure. Near or below the simulated amounts of O*, DFT's layers rebuild the face or react, so their saturation is unsure, and a real face may go on reacting.", "rev-vdW-DF2": {"outcomes": {"50 to 100 °C": "self-limited growth, with solid MoO2 favoured", "125 to 150 °C": "growth, with solid MoO2 favoured; the deposit rises steeply with a longer dose of Mo(CO)6, to several layers; the precursor by itself deposits more if its residues can form Mo2C", "175 °C": "unlimited growth, with solid MoO2 favoured; the precursor by itself deposits more if its residues can form Mo2C", "200 to 625 °C": "unlimited growth, with solid MoC favoured; the precursor by itself deposits more if its residues can form Mo2C", "650 °C": "unlimited growth, with solid MoC favoured"}, "°C": [100, 150, 200, 250, 300, 350, 400], "Mo in a cycle": [3.2, 14, 330, 5000, 12000, 800, 490], "Mo from the precursor alone, with no sink for its carbon": [0.16, 2.2, 3.1, 27, 50, 29, 18], "the same if its residues can form solids": [0.72, 13, 310, 3900, 35000, 130000, 110000], "Mo from the precursor alone, if its residues can form solids, and its carbon graphite, with no barrier": [0.73, 14, 320, 4600, 42000, 130000, 110000], "atoms a nm² in a cycle with longer doses of Mo(CO)6": {"125 °C": {"times as long": [1, 10, 100], "Mo": [4.4, 17, 140]}, "150 °C": {"times as long": [1, 10, 100], "Mo": [14, 110, 1100]}}, "still_changing_in_the_last_cycle": "50 °C", "C left in broken ligands by its first dose": [3.2, 5.4, 5.5, 6.4, 6.5, 5.7, 5.6]}, "r²SCAN+rVV10": {"outcomes": {"50 to 100 °C": "self-limited growth, with solid MoO2 favoured", "125 °C": "self-limited growth, with solid MoO2 favoured; the precursor by itself deposits more if its residues can form Mo2C", "150 to 175 °C": "growth, with solid MoO2 favoured; the deposit rises steeply with a longer dose of Mo(CO)6, to several layers; the precursor by itself deposits more if its residues can form Mo2C", "200 to 325 °C": "unlimited growth, with solid MoC favoured; the precursor by itself deposits more if its residues can form Mo2C", "350 °C": "unlimited growth, with solid C favoured; the precursor by itself deposits more if its residues can form Mo2C", "375 °C": "the equations couldn't be integrated", "400 to 425 °C": "unlimited growth, with solid C favoured; the precursor by itself deposits more if its residues can form Mo2C", "450 to 650 °C": "unlimited growth, with solid MoC favoured; the precursor by itself deposits more if its residues can form Mo2C"}, "°C": [100, 150, 200, 250, 300, 350, 400], "Mo in a cycle": [3.0, 5.6, 92, 1600, 12000, 5800, 220], "Mo from the precursor alone, with no sink for its carbon": [0.1, 0.5, 4.0, 0.75, 6.4, 14, 13], "the same if its residues can form solids": [0.15, 5.0, 82, 1300, 3300, 66000, 120000], "Mo from the precursor alone, if its residues can form solids, and its carbon graphite, with no barrier": [0.15, 5.6, 91, 1500, 16000, 120000, 120000], "atoms a nm² in a cycle with longer doses of Mo(CO)6": {"125 °C": {"times as long": [1, 10, 100], "Mo": [3.4, 6.1, 32]}, "150 °C": {"times as long": [1, 10, 100], "Mo": [5.6, 29, 260]}, "175 °C": {"times as long": [1, 10, 100], "Mo": [20, 170, 1600]}}, "still_changing_in_the_last_cycle": "75 °C", "C left in broken ligands by its first dose": [1.5, 5.5, 5.6, 6.8, 9.9, 11, 10]}, "optB88-vdW": {"outcomes": {"50 to 100 °C": "self-limited growth, with solid MoO2 favoured", "125 °C": "self-limited growth, with solid MoO2 favoured; the precursor by itself deposits more if its residues can form MoO2", "150 °C": "growth, with solid MoO2 favoured; the deposit rises steeply with a longer dose of Mo(CO)6, to several layers; the precursor by itself deposits more if its residues can form Mo2C", "175 to 225 °C": "unlimited growth, with solid MoO2 favoured; the precursor by itself deposits more if its residues can form Mo2C", "250 °C": "unlimited growth, with solid Mo2C favoured; the precursor by itself deposits more if its residues can form Mo2C", "275 to 325 °C": "unlimited growth, with solid MoC favoured; the precursor by itself deposits more if its residues can form Mo2C", "350 to 450 °C": "unlimited growth, with solid C favoured; the precursor by itself deposits more if its residues can form Mo2C", "475 to 600 °C": "unlimited growth, with solid MoC favoured; the precursor by itself deposits more if its residues can form Mo2C", "625 to 650 °C": "unlimited growth, with solid MoC favoured"}, "°C": [100, 150, 200, 250, 300, 350, 400], "Mo in a cycle": [3.1, 8.9, 190, 3100, 24000, 3900, 1200], "Mo from the precursor alone, with no sink for its carbon": [0.16, 1.1, 2.0, 41, 160, 100, 57], "the same if its residues can form solids": [0.42, 8.8, 190, 3000, 28000, 120000, 120000], "Mo from the precursor alone, if its residues can form solids, and its carbon graphite, with no barrier": [0.42, 8.8, 190, 3000, 28000, 120000, 120000], "atoms a nm² in a cycle with longer doses of Mo(CO)6": {"125 °C": {"times as long": [1, 10, 100], "Mo": [3.8, 10, 75]}, "150 °C": {"times as long": [1, 10, 100], "Mo": [8.9, 61, 580]}}, "C left in broken ligands by its first dose": [2.3, 5.3, 5.3, 5.4, 5.5, 5.3, 5.1]}, "RPBE": {"outcomes": {"50 to 75 °C": "no growth of Mo, with solid Mo4O11 favoured", "100 to 150 °C": "self-limited growth, with solid Mo4O11 favoured", "175 to 200 °C": "growth, with solid Mo4O11 favoured; the deposit rises steeply with a longer dose of Mo(CO)6, to several layers", "225 to 250 °C": "unlimited growth, with solid Mo4O11 favoured", "275 to 650 °C": "unlimited growth, with solid Mo2C favoured"}, "°C": [100, 150, 200, 250, 300, 350, 400], "Mo in a cycle": [2.4, 3.1, 9.2, 300, 6300, 22000, 25000], "Mo from the precursor alone, with no sink for its carbon": [0, 0.0063, 0.07, 0.17, 1.1, 5.0, 22], "the same if its residues can form solids": [0, 0.01, 0.11, 0.48, 0.17, 0.1, 0.28], "Mo from the precursor alone, if its residues can form solids, and its carbon graphite, with no barrier": [0, 0.011, 0.12, 0.31, 0.15, 0.098, 0.3], "atoms a nm² in a cycle with longer doses of Mo(CO)6": {"175 °C": {"times as long": [1, 10, 100], "Mo": [4.0, 13, 100]}, "200 °C": {"times as long": [1, 10, 100], "Mo": [9.2, 66, 640]}}, "C left in broken ligands by its first dose": [0.63, 4.9, 4.9, 4.9, 4.9, 4.8, 4.8], "at_75_°C_where_the_cycles_give_no_growth": {"left_on_each_nm2": {"O*": 23, "Mo(CO)3*": 3.0, "MoO3*": 0.12, "Mo*": 0.12}, "most_limiting_step": "Mo(CO)3* → Mo(CO)2* + CO*, in the dose and purge of O3. Its barrier on the bare face is 0.96 eV. Made ten times faster both ways, it raises the growth a few cycles later from 0.0016 to 2.7, the most of 10 tried that pile up no residue. Over the last 20 of 200 more cycles the mean growth is 2.7 with that haste, and 0.0016 without."}}, "rev-vdW-DF2, if every adsorbate crowds every other": {"50 to 75 °C": "no growth of Mo, with solid C favoured", "100 to 450 °C": "no growth of Mo, with solid C favoured; the precursor by itself deposits more if its residues can form Mo2C", "475 to 625 °C": "no growth of Mo, with solid MoO2 favoured; the precursor by itself deposits more if its residues can form Mo2C", "650 °C": "etching, with solid MoO2 favoured; the precursor by itself deposits more if its residues can form Mo2C"}}, "one_simulated_cycle": {"about": "Cycle 100 of rev-vdW-DF2's simulation at 100 °C, on each nm². Only the largest amounts are given.", "doses": [{"dose": "Mo(CO)6", "gases_given_off_less_taken_up": {"CO2(g)": 14, "CO(g)": 4.7, "Mo(CO)6(g)": -3.2}, "left_after_its_purge": {"CO2*": 5.6, "MoO3*": 2.2, "MoO2*": 1.9, "O*": 1.3, "CO*": 1.1, "CCO*": 0.28}}, {"dose": "O3", "gases_given_off_less_taken_up": {"O2(g)": 30000000, "O3(g)": -20000000, "CO2(g)": 0.41}, "left_after_its_purge": {"O*": 12, "CO2*": 6.8, "MoO3*": 3.7, "MoO2*": 0.34, "Mo*": 0.058}}]}, "simulated_window_up_to_400_°C": {"rev-vdW-DF2": "none", "r²SCAN+rVV10": "none", "optB88-vdW": "none", "RPBE": "none", "agreement": "No functional has one.", "rev-vdW-DF2, if every adsorbate crowds every other": "none", "self-limited growth, without the window's other conditions": {"rev-vdW-DF2": "50 to 100 °C", "r²SCAN+rVV10": "50 to 125 °C", "optB88-vdW": "50 to 125 °C", "RPBE": "100 to 150 °C"}}}